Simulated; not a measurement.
{"formula": "EuBN2", "space_group": "R-3c", "property": "surface energy and work function", "of": {"face": "(1 0 -1 1)", "termination": "half a plane of N, with BN at 0.70 Å, Eu at 1.11 Å, EuBN2 at 1.40 Å, Eu at 1.69 Å, BN at 2.11 Å, 2 N at 2.84 Å and BN at 3.58 Å beneath it as cut"}, "method": {"name": "r²SCAN on a slab", "program": "dft", "known_error": "In our r²SCAN tests on four faces of Fe and Ni, work functions were 0.25 to 1.0 eV too low, and Fe's mean surface energy matched measurement; other magnets' are untested."}, "notes": ["The slab was started in the crystal's magnetic order, and no other was tried at the face.", "Its f electrons can settle in other orbitals than the crystal's, which isn't checked directly. In our tests that moved a metal's surface energy by about 0.1 J/m², and made an oxide's far too high.", "The surface stress is rough: in our test on one face of a metal, it went from 0.8 to 1.9 N/m with the mesh and the thickness.", "The moments are sizes, for each element's outermost atoms, however deep those lie. Each is within a sphere whose radius is about 0.4 of its atom's shortest bond, so a change in that bond at the face changes the value by that alone.", "The cut leaves half of one plane on each side, and a face that ends in a whole plane can have very different values.", "The slab is bare and stoichiometric. A learned potential (PET-OMat) chose its cut and starting positions, from which r²SCAN relaxed it. A reconstruction may have been missed, and no other thickness was tried.", "The remaining notes are on the crystal's structure and ground state.", "r²SCAN can make the volume of a compound of divalent Eu 5% too small. It also binds trivalent Eu too weakly, by about 0.6 eV for each Eu atom beyond its usual error, in our test against measurement.", "r²SCAN can choose the wrong magnetic order in a metal."], "caution": "The crystal's structure or ground state is in some doubt; see the notes after the results.", "values": {"surface_energy_J_per_m2": 1.23, "work_function_eV": 4.3, "tensile_surface_stress_averaged_over_directions_N_per_m": -0.7, "outer_atoms_move_out_from_slab_middle_A": {"N": -0.3}, "moment_within_spheres_of_topmost_atoms_μB": {"Eu": 6.22}, "their_moment_within_spheres_in_the_crystal_μB": {"Eu": 6.2}}, "structure": {"cell": {"a": 11.944, "c": 6.933}, "sites": [["Eu", "18e", 0.4499, 0, 0.25], ["B", "18e", 0.1214, 0, 0.25], ["N", "18e", 0.2435, 0, 0.25], ["N", "18e", 0.8762, 0, 0.25]], "relaxed_in": "r²SCAN", "starting_structure": "a measured one from the Crystallography Open Database", "slab": {"atoms": 48, "thickness_A": 11.5, "surface_cell": {"a": 7.27, "b": 7.27, "gamma": 110.4}}}, "ground_state": {"method": "r²SCAN", "program": "dft", "energy_above_hull_meV_per_atom": 0, "magnetic_order": "ferromagnetic"}, "notes_on_the_results": {"notes": ["The cut breaks 20.2 Eu–N (2.46 to 2.63 Å) and 14.1 Eu–Eu (3.34 to 3.69 Å) bonds per nm², besides 12.1 Eu–B (2.81 to 3.19 Å) contacts, for the two new faces together.", "The remaining notes are on the crystal's structure and ground state.", "Learned potentials relaxed some other structures of this formula and put them higher, and DFT didn't calculate them, so one may still be lower.", "Its Eu has a moment of about 6 μB, which marks it as trivalent, or nearly so. The real trivalent ion has no moment in its ground state, since its orbital moment, which is left out here, cancels its spin. r²SCAN also puts its one empty majority-spin 4f level at or just above the Fermi level, which closes any real gap or makes it far too narrow.", "r²SCAN puts europium's filled 4f states too high, which often closes a gap, and then makes its magnetic order unreliable. In that functional the crystal's electrons nearly fill whole bands, so the real one may well be a semiconductor."]}, "run_times": {"this_property": ["The learned potential PET-OMat, first guess at the structure, which DFT may not use (24 atoms): 11 s on 4 vCPUs (AMD EPYC).", "The learned potential PET-OMat, screening and relaxations of candidate slabs, 4 runs: from 2.5 min (at most 96 atoms, 1 face) to 5.3 min (at most 186 atoms, 4 faces) on 16 vCPUs, summing to 16 min.", "r²SCAN relaxation in a fixed cell, 3 runs (spin-polarised, cell with vacuum): from 82 s (48 atoms, 30 k-points, 5 steps) to 3.5 min (96 atoms, 20 k-points, 5 steps) on 16 vCPUs (AMD EPYC), summing to 6.3 min.", "r²SCAN single point, 6 runs (spin-polarised): from 65 s (24 atoms, 768 k-points) to 4.2 min (96 atoms, 40 k-points, cell with vacuum) on 16 vCPUs (AMD EPYC), summing to 14 min.", "Together these used 9.6 vCPU-hours.", "These runs were for 3 cuts of its faces together."]}}